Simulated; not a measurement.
{"formula": "MgZr3N4", "space_group": "I4/mmm", "property": "Raman spectrum", "method": {"name": "harmonic modes at Γ, from force constants by perturbation theory in r²SCAN", "program": "The DFT code, with our own scripts for the modes and their symmetries", "known_error": "In our tests on 8 metals, half of 23 measured Raman lines were met within 2.1%, but three were 13 to 15% off."}, "notes": ["Only a few kinds of bond are examined in naming a mode's motion, so it may also stretch others.", "The lines' areas aren't calculated.", "The k-points can move a metal's low modes far: in our tests a denser mesh raised one by half in one metal, and made a large imaginary one real in another."], "caution": "Some of these results are doubtful; see the notes after them.", "structure": {"cell": {"a": 4.53, "c": 9.102}, "sites": [["Mg", "2a", 0, 0, 0], ["Zr", "2b", 0, 0, 0.5], ["Zr", "4d", 0, 0.5, 0.25], ["N", "4c", 0, 0.5, 0], ["N", "4e", 0, 0, 0.2465]], "relaxed_in": "r²SCAN", "starting_structure": "a calculated one from the Alexandria database"}, "values": {"lines_allowed_by_symmetry": 4, "strongest_line_cm-1": null, "strongest_line_percent_of_area": null, "strongest_line_efficiency_1e-9_per_cm_per_sr": null, "total_efficiency_1e-9_per_cm_per_sr": null, "lines": [{"frequency_cm-1": 174, "symmetry": "B1g", "kinetic_energy_and_motion": "Zr 100%"}, {"frequency_cm-1": 242, "symmetry": "Eg", "kinetic_energy_and_motion": "Zr 100%"}, {"frequency_cm-1": 486, "symmetry": "A1g", "kinetic_energy_and_motion": "N 100%"}, {"frequency_cm-1": 499, "symmetry": "Eg", "kinetic_energy_and_motion": "N 100%; stretches Zr–N"}], "optical_modes_by_where_symmetry_allows_them": {"Raman": "A1g + B1g + 2Eg", "infrared": "4A2u + 5Eu", "neither Raman nor infrared": "B2u"}}, "ground_state": {"method": "r²SCAN", "program": "dft", "energy_above_hull_meV_per_atom": 14, "magnetic_order": "none"}, "notes_on_the_results": {"notes": ["In frozen waves, with the same functional and other k-points, the mode nearest to the one at 174 cm⁻¹ lies at 200, so that frequency is doubtful.", "In r²SCAN the crystal has no gap, so any laser would be in resonance.", "A separate calculation of its harmonic spectrum, by frozen waves, found no imaginary mode at its own wavevectors.", "The remaining notes are on the crystal's structure and ground state.", "The crystal lies 14 meV per atom above another structure of this formula, one from our own calculations in space group Pm-3m."]}, "run_times": {"this_property": ["r²SCAN DFPT Γ-point phonons with their ground state (8 atoms, 972 k-points): 5.0 min on 16 vCPUs (AMD EPYC)."]}}